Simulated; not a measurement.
{"formula": "Y4In", "space_group": "I4/m", "property": "a calculation that gave no result", "of": {"calculation": "magnetocrystalline anisotropy", "settings": {"functional": "r2SCAN", "self-consistent": false}}, "method": {"name": "magnetocrystalline anisotropy, for the crystal as relaxed in r²SCAN", "program": "dft"}, "notes": ["The remaining notes are on the crystal's structure and ground state.", "r²SCAN can give a metal moments that are too large, or that the real one lacks, and can choose the wrong order."], "structure": {"cell": {"a": 7.859, "c": 4.88}, "sites": [["Y", "8h", 0.1999, 0.3901, 0], ["In", "2a", 0, 0, 0]], "relaxed_in": "r²SCAN", "starting_structure": "a calculated one from the Alexandria database"}, "ground_state": {"method": "r²SCAN", "program": "dft", "energy_above_hull_meV_per_atom": 95, "magnetic_order": "ferromagnetic"}, "notes_on_the_results": {"notes": ["The anisotropy is not settled, since the spins' response to spin–orbit coupling could not be solved.", "The remaining notes are on the crystal's structure and ground state.", "Another structure of this formula, one from Alexandria in space group C2/m, lies 23 meV per atom below the crystal."]}, "run_times": {"this_calculation": ["r²SCAN single point with force-theorem magnetic anisotropy, stopped by an error (5 atoms, 360 k-points, spin-polarised): 14 s on 16 vCPUs (AMD EPYC)."]}}